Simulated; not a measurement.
{"formula": "Y2HfO5", "space_group": "C2/c", "property": "electric field gradients and quadrupole couplings", "method": {"name": "r²SCAN", "program": "dft", "known_error": "In our tests on 74 crystals, 83 quadrupole couplings of various elements lay typically 10% from the measured ones, and within 25% four times in five, though small ones can be far off."}, "notes": ["The gradients are for atoms at rest. Vzz is the tensor's principal value of largest size. A coupling is the size of eQVzz/h, for the isotope's tabulated quadrupole moment Q (Stone, IAEA, INDC(NDS)-0833, 2021). A site's number counts its element's sites in the structure's order.", "Spin–orbit coupling is left out, which can move the gradients at and beside Hf. In our tests it moved some heavy elements' by next to nothing, and Bi's in Bi₂Se₃ by over half.", "The remaining notes are on the crystal's structure and ground state.", "The gap in r²SCAN is typically 20 to 30% too narrow, by our tests."], "caution": "The crystal's structure or ground state is in some doubt; see the notes after the results.", "values": {"sites": {"Y": {"Vzz_1e21_V_per_m2": -6.8, "asymmetry": 0.71}, "Hf": {"Vzz_1e21_V_per_m2": 19.5, "asymmetry": 0.58, "isotope": "177Hf", "quadrupole_coupling_size_MHz": 1586, "highest_NQR_line_MHz": 328}, "O1": {"Vzz_1e21_V_per_m2": -2.14, "asymmetry": 0.12, "Vzz_axis": "at 64° to its shortest bond (to Hf)", "isotope": "17O", "quadrupole_coupling_size_MHz": 1.32, "highest_NQR_line_MHz": 0.396}, "O2": {"Vzz_1e21_V_per_m2": 1.26, "asymmetry": 0.65, "Vzz_axis": "at 82° to its shortest bond (to Hf)", "isotope": "17O", "quadrupole_coupling_size_MHz": 0.777, "highest_NQR_line_MHz": 0.218}, "O3": {"Vzz_1e21_V_per_m2": 1.02, "asymmetry": 0.21, "Vzz_axis": "at 61° to its shortest bond (to Hf)", "isotope": "17O", "quadrupole_coupling_size_MHz": 0.633, "highest_NQR_line_MHz": 0.188}}}, "structure": {"cell": {"a": 11.781, "b": 5.483, "c": 7.63, "beta": 113.63}, "sites": [["Y", "8f", 0.1397, 0.4939, 0.2527], ["Hf", "4a", 0, 0, 0], ["O", "4e", 0, 0.1773, 0.25], ["O", "8f", 0.0747, 0.3261, 0.9573], ["O", "8f", 0.174, 0.1541, 0.6461]], "relaxed_in": "r²SCAN", "starting_structure": "a calculated one from the Materials Project"}, "ground_state": {"method": "r²SCAN", "program": "dft", "energy_above_hull_meV_per_atom": 65, "magnetic_order": "none"}, "notes_on_the_results": {"notes": ["By Löwdin's projections, O1's p orbital along the axis of Vzz holds 1.72 electrons, and the two across it 1.66 each on average; O2's p orbital along the axis of Vzz holds 1.67 electrons, and the two across it 1.68 each on average; O3's p orbital along the axis of Vzz holds 1.68 electrons, and the two across it 1.67 each on average. These counts move charge from anions to cations, so they compare only between sites with like neighbours, and to about 0.03 electron. In our tests an imbalance of under 0.2 electron followed the gradient poorly.", "The remaining notes are on the crystal's structure and ground state.", "Another structure of this formula, one from the Materials Project in space group Pnma, lies 33 meV per atom below the crystal."]}, "run_times": {"this_property": ["r²SCAN single point with electric field gradients (16 atoms, 200 k-points): 11 s on 16 vCPUs (AMD EPYC).", "r²SCAN single point (16 atoms, 200 k-points): 12 s on 16 vCPUs (AMD EPYC).", "Together these used 6.1 vCPU-minutes."]}}